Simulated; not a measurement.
{"formula": "Ti2Ir2BiAs", "space_group": "Pm", "property": "point defect", "of": {"defect": "Bi vacancy", "site": ["Bi", "1a", 0.4926, 0, 0.0118]}, "method": {"name": "HSE06 supercell at one k-point, with the atoms held where r²SCAN left them after a search in PBEsol, and corrected for its size", "program": "VASP 6.6.1, with our DFT code for the band gap and the permittivities, and pydefect 0.10.1 for the correction"}, "notes": ["Each charge's spin was chosen at a k-point that splits degenerate levels, and in PBEsol unless another came close there, so a higher one may be the true one.", "The remaining notes are on the crystal's structure and ground state.", "With spin–orbit coupling a gap in r²SCAN is usually too narrow, so it needn't be nearer the real one than the gap without."], "caution": "Some of these results are doubtful; see the notes after them.", "structure": {"cell": {"a": 10.539, "b": 4.289, "c": 10.606, "beta": 109.55}, "sites": [["Ti", "1a", 0, 0, 0], ["Ti", "1a", 0.2403, 0, 0.7553], ["Ti", "1a", 0.489, 0, 0.5099], ["Ti", "1a", 0.748, 0, 0.2739], ["Ti", "1b", 0.1194, 0.5, 0.3985], ["Ti", "1b", 0.3729, 0.5, 0.1353], ["Ti", "1b", 0.6128, 0.5, 0.8787], ["Ti", "1b", 0.8736, 0.5, 0.635], ["Ir", "1a", 0.0018, 0, 0.7563], ["Ir", "1a", 0.238, 0, 0.5174], ["Ir", "1a", 0.5071, 0, 0.2729], ["Ir", "1a", 0.7437, 0, 0.0078], ["Ir", "1b", 0.1239, 0.5, 0.1172], ["Ir", "1b", 0.3595, 0.5, 0.8732], ["Ir", "1b", 0.604, 0.5, 0.6242], ["Ir", "1b", 0.8728, 0.5, 0.4009], ["Bi", "1a", 0.2441, 0, 0.2622], ["Bi", "1a", 0.4926, 0, 0.0118], ["Bi", "1a", 0.7433, 0, 0.7555], ["Bi", "1b", 0.8746, 0.5, 0.1407], ["As", "1a", 0.9938, 0, 0.5134], ["As", "1b", 0.1202, 0.5, 0.8783], ["As", "1b", 0.3651, 0.5, 0.6342], ["As", "1b", 0.6203, 0.5, 0.39]], "relaxed_in": "r²SCAN", "starting_structure": "a calculated one from the Open Quantum Materials Database"}, "values": {"host_band_gap_eV": 1.24, "stable_charges": [1, 0, -1, -2, -3], "transition_levels": [{"charges": "+1/0", "above_valence_band_eV": 0.4, "below_conduction_band_eV": 0.84}, {"charges": "0/-1", "above_valence_band_eV": 0.57, "below_conduction_band_eV": 0.67}, {"charges": "-1/-2", "above_valence_band_eV": 0.86, "below_conduction_band_eV": 0.38}, {"charges": "-2/-3", "above_valence_band_eV": 0.87, "below_conduction_band_eV": 0.37}]}, "ground_state": {"method": "r²SCAN", "program": "our DFT code", "energy_above_hull_meV_per_atom": 69, "magnetic_order": "none"}, "notes_on_the_results": {"notes": ["Charges from +3 to −3 were calculated, in a supercell of 72 atoms whose images lie 10.5 Å apart. There, at one mean-value k-point, away from Γ, VASP relaxed 21 defect structures with PBEsol, and then, with r²SCAN, the best at each charge that the defect held. A relaxation stops, often at its first step in the second functional, once it is predicted to gain under 4 meV more in the first or 8 meV in the second, and that gain is counted. One that runs out of steps may have up to 50 meV left. The size correction (after Kumagai and Oba) uses a static permittivity of 27. Of three sites it is on the one that is lowest at a charge of +1, by 0.07 and 0.24 eV in PBEsol. Its other charges were started only there, and on another site its levels may differ. Of the four sites that Bi has, only three were calculated.", "VASP then ran HSE06 on five of the defect's structures and on the perfect cell, with the atoms held. Those are the states that were stable in r²SCAN or might become so, and the hybrid hasn't tested any other charge. The valence-band top is the perfect cell's highest level, moved by r²SCAN's step from its k-point to the true top, and the gap of 1.2 eV is HSE06's by our DFT code. These values leave out spin–orbit coupling, which narrows the ground state's gap by 0.12 eV.", "As the Fermi level rises through the gap, the defect's charge goes from +1 to 0, then −1, then −2, then −3. (+1/0) lies 0.40 eV above the valence-band top and 0.84 eV below the conduction-band bottom. (0/−1) lies 0.57 eV above the valence-band top and 0.67 eV below the conduction-band bottom. (−1/−2) lies 0.86 eV above the valence-band top and 0.38 eV below the conduction-band bottom. (−2/−3) lies 0.87 eV above the valence-band top and 0.37 eV below the conduction-band bottom.", "Counting from the valence-band top, the study from r²SCAN's energies, in the same gap, has (+1/0) at 0.43 eV; (0/−1) at 0.61 eV; (−1/−2) at 0.78 eV; (−2/−3) at 0.91 eV.", "At a charge of +1, its 4 nearest Ir (at first 2.66 to 2.72 Å away) move by 0.1 to 0.6 Å inwards, and its 6 nearest Ti (at first 3.00 to 3.16 Å away) move by under 0.05 Å on average. At a charge of 0, with one unpaired electron and 65% of the atoms' spin on three Ti, its 4 nearest Ir (at first 2.66 to 2.72 Å away) move by up to 0.3 Å inwards, and its 6 nearest Ti (at first 3.00 to 3.16 Å away) move about 0.05 Å inwards. At a charge of −1, with two unpaired electrons and 52% of the atoms' spin on three Ti, its 4 nearest Ir (at first 2.66 to 2.72 Å away) move by up to 0.3 Å inwards, and its 6 nearest Ti (at first 3.00 to 3.16 Å away) move about 0.05 Å inwards. At a charge of −2, with one unpaired electron and 68% of the atoms' spin on five Ti, its 4 nearest Ir (at first 2.66 to 2.72 Å away) move by up to 0.3 Å inwards, and its 6 nearest Ti (at first 3.00 to 3.16 Å away) move by up to 0.2 Å inwards. At a charge of −3, with two unpaired electrons and 77% of the atoms' spin on six Ti, its 4 nearest Ir (at first 2.66 to 2.72 Å away) move about 0.05 Å inwards, and its 6 nearest Ti (at first 3.00 to 3.16 Å away) move by up to 0.3 Å inwards.", "In r²SCAN another spin lay about as low at a charge of −1 and −2. The hybrid wasn't run with that spin, so such a charge may be more stable than it seems here.", "The charges 0 and −2 are stable by 0.08 eV at most, which is within this method's error, so they may not all be stable.", "The remaining notes are on the crystal's structure and ground state.", "The ground state's band edges weren't searched for again with spin–orbit coupling, so its gap with that may be too wide.", "Spin–orbit coupling narrows the gap in r²SCAN little, if at all. In our tests on such compounds of Pb, Bi or Po, that gap was typically 20 to 30% narrower than HSE06's, which may itself be too wide."], "on_the_method": {"known_error": "This sort of defect wasn't checked systematically, but donors' levels deeper than 0.1 eV were 0.3 eV from measured ones on average, and anion vacancies' 0.5 eV."}}, "run_times": {"this_property": ["Our DFT code, r²SCAN single point (24 atoms, 24 k-points): 58 s on 4 vCPUs (Intel Xeon).", "Our DFT code, HSE06 single point with band energies (24 atoms, 48 k-points, bands at 1 k-point): 7.2 min on 32 vCPUs (Intel Xeon).", "Our DFT code, r²SCAN single point with band energies (24 atoms, 48 k-points, bands at 4 k-points): 12 s on 16 vCPUs (AMD EPYC).", "Our DFT code, r²SCAN DFPT Γ-point phonons, permittivity and Born charges with their ground state (24 atoms, 63 k-points, 250-point k-mesh for the density and further k-points of its own for the field's response): 12 min on 16 vCPUs (AMD EPYC).", "pydefect, finite-size charge corrections, 30 runs: 1 to 3 s each on 4 vCPUs (AMD EPYC), summing to 78 s.", "Its runs, timed or not, include those on the perfect crystal, and the semilocal search for the defect's structures."]}}